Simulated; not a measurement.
{"material": "amorphous Ge₃₀Te₅₇Se₁₃", "family": "selector and phase-change alloys", "design": {"base": "Te", "second": "Se", "second_percent": 13, "third": "Ge", "third_percent": 30, "fourth": null, "fourth_percent": 0}, "nominal_atomic_percent": {"Ge": 30.0, "Se": 13.0, "Te": 57.0}, "method": "One cell of this glass, which learned potentials quenched from the melt and DFT then relaxed. One cell's values scatter about the glass's. The melts were cooled under a load, which was chosen to bring six trial glasses near their measured densities. So fast a quench leaves more disorder than a real glass has, and the composition may really crystallise or unmix. VASP then calculated the cells in r²SCAN+rVV10 at one k-point, without spin. A learned potential proposes how the ions follow a strain or a field, and directions in which it slides are pinned. That can leave one cell's modulus a fifth too high. The moduli are Voigt's averages, an upper bound. Neighbours are counted within 0.4 Å of the sum of their covalent radii but not across four-membered rings, and their means are over the atoms. The mean bond length averages each kind of bond's median. The formation energy is from the elements' crystals and molecules, with no correction. The electrons' responses are plain r²SCAN's. The spectrum is of independent electrons on a finer mesh, with the empty bands raised by HSE06's shift. Tauc's line is fitted where α is 100,000 to 400,000 per cm. The index is at 1550 nm, from that spectrum alone. The index leaves out the defects' absorption, below the Tauc gap or under 0.25 eV in r²SCAN. A nearly gapless cell's index can be a fifth from the others'.", "check_against_measurements": {"summary": "Against measurements on chalcogenide films and glasses, this method's mean error, and its root-mean-square error in a change, were: density 3% low and 4% (32 cases, and 1 with no value); Young's modulus 14% low and 20% (32 cases); index 7% high and 11% (18 cases); dielectric constant κ 4% high and 24% (8 cases, and 2 with no value); Tauc gap 22% low and 29% (27 cases). Over amorphous materials of all sorts, they were 1% high and 2% for 50 bond lengths, and 1% high and 13% for 53 coordination numbers. Between like materials the Tauc gap did no better than predicting no change. There were too few cases to judge dielectric constant κ. No formation energy or thermal conductivity was compared.", "properties": {"density": {"bar": "met", "least_change_taken_as_resolved": "10%"}, "Young's modulus": {"bar": "missed, with an error in a change of 20%, against a bar of 13% and 44% for predicting no change", "least_change_taken_as_resolved": "22%"}, "refractive index": {"bar": "missed, with an error in a change of 11%, against a bar of 3.5% and 22% for predicting no change", "least_change_taken_as_resolved": "13%"}, "mean bond length": {"bar": "missed, with an error in a change of 2.7% among films, against a bar of 2% and 22% for predicting no change", "least_change_taken_as_resolved": "4%"}, "mean coordination number": {"bar": "missed, with an error in a change of 13% (15% among films), against a bar of 10% and 69% for predicting no change", "least_change_taken_as_resolved": "17%"}}, "failed": {"Tauc gap, between like materials": "an error in a change of 29%, against a bar of 9% and 24% for predicting no change"}}, "atoms_in_the_cell": {"Ge": 30, "Se": 13, "Te": 57}, "density_g_per_cm3": 5.174, "youngs_modulus_gpa": 18.648, "mean_coordination": 2.68, "mean_bond_length_angstrom": 2.629, "formation_energy_ev_per_atom": 0.027, "bulk_modulus_gpa": 13.938, "shear_modulus_gpa": 7.301, "failures": [], "structure_from_the_learned_potential": {"cubic_cell_side_angstrom": 14.892, "positions_angstrom": {"Ge": [[9.099, 0.614, 2.616], [13.891, 4.22, 8.189], [13.489, 1.311, 6.865], [11.557, 4.47, 7.136], [4.562, 10.644, 9.162], [8.324, 0.63, 11.048], [14.559, 0.975, 10.136], [2.706, 11.66, 2.328], [7.688, 5.837, 8.058], [13.633, 7.509, 6.655], [2.079, 1.912, 5.145], [8.843, 9.704, 2.983], [12.489, 4.402, 14.682], [10.978, 12.05, 2.587], [5.397, 3.065, 7.184], [6.249, 12.36, 2.236], [6.539, 14.573, 7.938], [0.126, 9.95, 9.103], [1.341, 3.757, 1.489], [8.95, 2.338, 14.196], [4.949, 7.151, 5.894], [1.116, 14.785, 2.646], [14.102, 3.095, 2.581], [11.248, 1.977, 9.736], [5.272, 3.428, 9.719], [1.34, 13.836, 5.089], [1.516, 3.559, 8.169], [2.787, 10.386, 6.129], [5.253, 13.798, 11.456], [14.563, 12.35, 11.662]], "Se": [[14.058, 6.555, 8.789], [4.093, 9.125, 4.676], [6.081, 5.715, 9.794], [4.744, 0.102, 9.443], [12.133, 4.353, 2.164], [7.109, 10.945, 3.977], [12.627, 14.858, 9.142], [4.308, 12.926, 3.544], [0.813, 7.379, 5.498], [13.812, 0.779, 2.209], [0.506, 12.247, 9.443], [7.21, 4.326, 6.294], [10.468, 1.089, 11.954]], "Te": [[7.72, 13.146, 11.843], [5.743, 6.608, 3.312], [5.534, 0.829, 5.83], [10.113, 9.603, 8.977], [13.825, 6.646, 14.335], [7.053, 12.058, 7.583], [10.867, 1.18, 0.817], [10.888, 2.236, 6.005], [9.293, 6.038, 0.84], [0.925, 11.179, 4.25], [6.595, 6.953, 13.769], [12.03, 11.976, 11.653], [13.109, 12.429, 1.184], [11.177, 9.97, 4.155], [2.794, 4.134, 10.369], [8.662, 1.133, 8.513], [4.682, 0.823, 13.203], [11.722, 6.374, 5.34], [14.492, 8.589, 11.307], [3.193, 4.207, 6.142], [9.345, 11.035, 0.777], [2.939, 1.918, 2.486], [0.025, 7.233, 3.04], [7.457, 3.765, 1.244], [6.59, 2.479, 12.129], [3.727, 11.764, 11.557], [8.432, 7.104, 3.529], [13.193, 10.02, 7.237], [10.044, 13.825, 4.298], [4.639, 8.354, 12.251], [10.051, 5.407, 9.112], [10.261, 4.586, 13.294], [1.384, 3.403, 13.796], [2.348, 6.088, 2.092], [7.309, 8.203, 6.936], [6.982, 14.726, 1.343], [7.587, 8.981, 9.96], [13.659, 2.252, 13.843], [13.644, 13.874, 5.614], [0.667, 10.406, 13.132], [0.646, 14.694, 12.281], [8.23, 9.221, 12.886], [11.64, 8.293, 0.124], [10.831, 8.414, 12.324], [13.6, 3.445, 10.68], [3.641, 9.662, 0.947], [9.786, 12.31, 8.397], [2.351, 8.836, 8.284], [14.722, 3.476, 5.033], [1.382, 0.924, 8.113], [1.76, 13.323, 0.533], [3.662, 12.492, 7.357], [2.642, 6.578, 13.018], [8.689, 2.959, 3.696], [11.63, 13.583, 13.944], [4.334, 4.864, 14.415], [5.499, 11.385, 14.796]]}}, "structure_relaxed_by_dft": {"cubic_cell_side_angstrom": 14.982, "positions_angstrom": {"Ge": [[9.248, 0.562, 2.708], [13.838, 4.207, 8.073], [13.553, 1.34, 6.85], [11.401, 4.53, 7.286], [4.439, 10.752, 9.292], [8.521, 0.515, 11.063], [14.552, 1.022, 10.157], [2.77, 11.841, 2.276], [7.518, 5.96, 8.171], [13.621, 7.485, 6.635], [2.09, 2.071, 5.311], [8.839, 9.684, 2.884], [12.684, 4.404, 14.754], [11.133, 11.975, 2.686], [5.508, 3.039, 7.249], [6.305, 12.461, 2.299], [6.655, 14.619, 8.004], [0.027, 10.033, 8.986], [1.44, 3.926, 1.563], [9.097, 2.209, 14.263], [4.781, 7.263, 5.883], [1.326, 0.051, 2.726], [14.326, 3.243, 2.648], [11.32, 2.012, 9.813], [5.424, 3.298, 9.772], [1.364, 13.959, 5.178], [1.554, 3.724, 8.545], [2.77, 10.475, 6.111], [5.286, 13.931, 11.562], [14.625, 12.454, 11.605]], "Se": [[13.943, 6.573, 8.793], [4.03, 9.211, 4.604], [5.827, 5.682, 9.822], [4.846, 0.089, 9.495], [12.29, 4.387, 2.133], [7.161, 10.983, 3.952], [12.644, 14.944, 9.216], [4.377, 13.054, 3.582], [0.765, 7.457, 5.524], [14.182, 0.963, 2.067], [0.299, 12.356, 9.307], [7.239, 4.417, 6.384], [10.624, 1.035, 12.045]], "Te": [[7.746, 13.16, 11.827], [5.654, 6.591, 3.303], [5.609, 0.804, 5.905], [10.109, 9.572, 9.053], [13.963, 6.648, 14.321], [7.172, 12.132, 7.535], [10.99, 1.177, 0.896], [10.738, 2.287, 6.049], [9.233, 5.825, 0.867], [0.931, 11.404, 4.212], [6.64, 6.957, 13.939], [12.121, 11.956, 11.949], [13.357, 12.462, 1.451], [11.122, 9.825, 4.19], [3.035, 3.259, 10.708], [8.803, 1.097, 8.51], [4.878, 0.94, 13.285], [11.712, 6.3, 5.339], [14.405, 8.75, 11.214], [3.275, 4.259, 6.46], [9.582, 11.08, 0.732], [3.081, 2.139, 2.681], [0.018, 7.398, 3.064], [7.44, 3.67, 1.203], [6.813, 2.461, 12.08], [3.599, 12.0, 11.709], [8.312, 7.127, 3.537], [13.194, 10.036, 7.106], [10.085, 13.75, 4.348], [4.724, 8.564, 12.606], [9.88, 5.598, 9.207], [10.381, 4.525, 13.471], [1.408, 3.393, 13.962], [2.36, 6.319, 1.982], [7.095, 8.31, 7.07], [7.189, 14.745, 1.335], [7.611, 9.037, 10.151], [13.812, 2.231, 13.858], [13.723, 14.087, 5.42], [0.837, 10.448, 12.861], [0.658, 14.806, 12.232], [8.296, 9.256, 13.034], [11.851, 8.313, 0.11], [10.862, 8.412, 12.454], [13.582, 3.478, 10.696], [3.637, 9.879, 0.736], [9.858, 12.301, 8.44], [2.363, 8.954, 8.336], [14.789, 3.584, 5.162], [1.206, 1.029, 8.091], [1.88, 13.607, 0.556], [3.684, 12.552, 7.369], [2.741, 6.579, 12.832], [8.789, 2.873, 3.848], [11.926, 13.54, 14.252], [4.31, 5.018, 14.497], [5.636, 11.574, 14.915]]}}, "run_times": ["melt and quench on a learned NEP in LAMMPS, and an anneal on PET-MAD-S 1.6, 6 runs (100 atoms): 653 to 724 s each on 4 vCPUs (Intel Xeon).", "r²SCAN+rVV10 relaxation in VASP, 6 runs (100 atoms): 648 to 2,248 s each on 16 vCPUs (AMD EPYC, Intel Xeon).", "r²SCAN response to a field in VASP, 4 runs (100 atoms): 1,782 to 4,840 s each on 16 vCPUs (AMD EPYC, Intel Xeon).", "r²SCAN+rVV10 force constants in VASP, 4 runs (100 atoms): 585 to 818 s each on 16 vCPUs (AMD EPYC, Intel Xeon).", "r²SCAN+rVV10 elastic constants in VASP, 6 runs (100 atoms): 846 to 1,459 s each on 16 vCPUs (AMD EPYC, Intel Xeon).", "HSE06 levels in VASP, 4 runs (100 atoms): 175 to 241 s each on 16 vCPUs (AMD EPYC, Intel Xeon).", "r²SCAN optical spectrum in VASP, 4 runs (100 atoms): 531 to 990 s each on 16 vCPUs (AMD EPYC, Intel Xeon)."]}